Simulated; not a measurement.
{"material": "amorphous C₆₁B₁₉H₁₂N₈ at 2.647 g/cm³", "family": "covalent amorphous films", "design": {"base": "C", "second": "N", "second_percent": 8, "third": "B", "third_percent": 19, "fourth": "H", "fourth_percent": 12, "packing": 85}, "nominal_atomic_percent": {"B": 19.0, "C": 61.0, "H": 12.0, "N": 8.0}, "method": "One cell of this glass, which learned potentials quenched from the melt and DFT then relaxed. One cell's values scatter about the glass's. Springs hindered gas molecules from forming while it was hot, and where there is Si they also hinder any O from bonding to C or H. The density is an input. So fast a quench leaves far more dangling bonds than a real film has, and the composition may really crystallise or unmix. VASP then calculated the cells in r²SCAN+rVV10 at one k-point, without spin. A cell counts as relaxed if no force is over 0.15 eV/Å. A learned potential proposes how the ions follow a strain or a field, and directions in which it slides are pinned. That can leave one cell's modulus a fifth too high. The moduli are Voigt's averages, an upper bound. Neighbours are counted within 0.4 Å of the sum of their covalent radii but not across four-membered rings, and their means are over the atoms other than hydrogen. The mean bond length averages each kind of bond's median, and leaves out bonds to hydrogen. The formation energy is from the elements' crystals and molecules, whose runs had their own cutoff and k-meshes, with no correction. The electrons' responses are plain r²SCAN's. The spectrum is of independent electrons on a finer mesh, with the empty bands raised by HSE06's shift. The index is at 633 nm, from ε∞ in a finite field, with that spectrum's dispersion. A defect's absorption can pull a cell's index below √ε∞.", "check_against_measurements": {"summary": "Against measurements on deposited films, at their measured densities, this method's mean error, and its root-mean-square error in a change, were: Young's modulus 15% high and 31% (9 cases, and 4 with no value); index 31% high and 76% (10 cases, and 7 with no value); dielectric constant κ 4% low and 23% (13 cases, and 1 with no value). Over amorphous materials of all sorts, they were 1% high and 2% for 50 bond lengths, and 1% high and 13% for 53 coordination numbers. The index did no better than predicting no change. No formation energy or thermal conductivity was compared.", "properties": {"Young's modulus": {"bar": "missed, with an error in a change of 31%, against a bar of 22% and 143% for predicting no change", "least_change_taken_as_resolved": "37%"}, "dielectric constant κ": {"bar": "missed, with an error in a change of 23%, against a bar of 15% and 40% for predicting no change", "least_change_taken_as_resolved": "27%"}, "mean bond length": {"bar": "missed, with an error in a change of 2.7% among films, against a bar of 2% and 22% for predicting no change", "least_change_taken_as_resolved": "4%"}, "mean coordination number": {"bar": "missed, with an error in a change of 13% (15% among films), against a bar of 10% and 69% for predicting no change", "least_change_taken_as_resolved": "17%"}}, "failed": {"refractive index": "an error in a change of 76%, against a bar of 3.5% and 18% for predicting no change"}}, "atoms_in_the_cell": {"B": 21, "C": 66, "H": 13, "N": 8}, "density_g_per_cm3": 2.647, "youngs_modulus_gpa": 396.47, "mean_coordination": 3.516, "mean_bond_length_angstrom": 1.517, "formation_energy_ev_per_atom": 0.276, "pressure_gpa": 8.616, "bulk_modulus_gpa": 249.062, "shear_modulus_gpa": 160.554, "hse06_gap_between_levels_at_gamma_ev": 0.827, "failures": ["It gave no response to a field. Its gap in r²SCAN is under 0.25 eV, which is too narrow for a finite field."], "structure_from_the_learned_potential": {"cubic_cell_side_angstrom": 8.955, "positions_angstrom": {"B": [[3.453, 4.739, 3.797], [8.846, 2.63, 3.556], [6.245, 7.607, 5.047], [0.607, 2.052, 6.455], [6.516, 7.787, 1.897], [1.851, 6.589, 8.492], [4.195, 0.351, 5.502], [1.45, 1.09, 2.338], [7.7, 2.781, 7.657], [7.824, 1.385, 1.754], [0.404, 7.077, 7.376], [8.614, 4.175, 6.428], [7.048, 2.579, 5.2], [8.341, 0.069, 7.503], [5.847, 2.259, 0.431], [4.264, 1.819, 3.254], [6.406, 3.073, 2.83], [3.431, 5.627, 0.614], [5.962, 1.221, 7.017], [5.493, 5.06, 4.188], [1.862, 6.773, 3.92]], "C": [[2.887, 6.036, 3.032], [6.068, 5.154, 6.713], [6.656, 8.851, 4.131], [3.711, 2.896, 7.091], [1.199, 8.872, 5.92], [5.581, 2.157, 5.701], [5.62, 6.518, 7.295], [0.819, 4.45, 5.22], [4.584, 6.254, 1.467], [2.509, 4.944, 7.039], [1.645, 2.702, 0.357], [1.85, 5.295, 5.906], [4.056, 0.459, 7.09], [2.973, 2.442, 1.079], [1.29, 2.93, 7.763], [0.06, 4.43, 0.239], [0.964, 3.816, 1.024], [0.126, 5.079, 2.88], [6.164, 6.597, 8.662], [3.173, 5.895, 7.975], [5.694, 8.611, 2.978], [3.895, 1.644, 7.798], [7.592, 8.886, 1.209], [4.729, 3.234, 6.179], [1.232, 3.21, 4.336], [2.295, 5.617, 1.735], [5.108, 4.567, 5.714], [8.955, 3.749, 7.934], [6.65, 6.225, 4.107], [2.517, 3.572, 7.297], [7.556, 5.33, 6.252], [4.548, 0.559, 0.992], [4.098, 1.786, 0.323], [4.892, 0.717, 2.345], [1.359, 4.453, 2.252], [2.245, 3.635, 3.246], [7.876, 6.507, 7.167], [3.734, 6.749, 5.656], [1.646, 6.728, 1.025], [5.106, 4.775, 1.592], [1.03, 7.867, 3.205], [1.415, 2.024, 5.131], [7.724, 5.667, 4.833], [4.658, 8.328, 0.209], [4.633, 7.735, 3.512], [2.145, 6.682, 5.459], [8.168, 5.469, 0.666], [6.866, 8.887, 7.132], [1.714, 0.724, 4.828], [0.833, 7.636, 1.727], [4.146, 6.864, 7.186], [5.236, 4.13, 2.958], [7.22, 6.633, 2.733], [4.059, 6.784, 2.717], [8.078, 5.641, 2.062], [8.829, 8.22, 0.92], [7.447, 6.178, 8.609], [5.483, 7.222, 0.794], [4.077, 5.357, 5.118], [8.945, 5.248, 4.272], [1.334, 7.573, 6.251], [4.158, 8.219, 7.863], [1.944, 0.16, 3.482], [4.451, 7.866, 4.939], [3.003, 2.534, 2.496], [6.687, 7.498, 6.662]], "H": [[7.993, 7.291, 3.098], [1.751, 0.554, 1.326], [7.085, 0.052, 0.246], [0.817, 6.028, 7.99], [4.398, 4.149, 0.973], [1.176, 8.688, 8.455], [6.088, 4.487, 7.573], [1.039, 1.816, 0.536], [0.118, 8.116, 3.727], [6.517, 0.814, 4.635], [2.96, 8.826, 3.242], [6.018, 4.713, 1.0], [7.679, 8.889, 3.789]], "N": [[0.097, 1.722, 2.481], [8.066, 2.682, 6.241], [7.417, 2.875, 3.888], [0.229, 8.286, 8.494], [6.735, 2.39, 1.592], [4.562, 1.548, 4.738], [0.351, 0.656, 6.651], [6.47, 2.203, 8.105]]}}, "structure_relaxed_by_dft": {"cubic_cell_side_angstrom": 8.955, "positions_angstrom": {"B": [[3.109, 4.81, 3.946], [8.901, 2.562, 3.577], [6.139, 7.591, 5.08], [0.728, 2.078, 6.531], [6.46, 7.782, 1.922], [1.771, 6.458, 8.504], [3.835, 0.484, 5.489], [1.595, 1.14, 2.354], [7.798, 2.774, 7.669], [7.915, 1.367, 1.764], [0.276, 7.059, 7.323], [8.602, 4.172, 6.431], [7.174, 2.538, 5.207], [8.33, 0.047, 7.425], [5.927, 2.276, 0.423], [4.458, 2.184, 3.187], [6.567, 3.053, 2.783], [3.446, 5.521, 0.634], [6.05, 1.213, 7.015], [5.595, 4.882, 4.107], [1.841, 6.88, 3.899]], "C": [[2.842, 6.023, 3.083], [5.951, 5.062, 6.664], [6.618, 8.807, 4.177], [3.781, 2.836, 7.023], [1.256, 8.887, 5.956], [5.78, 2.095, 5.721], [5.524, 6.469, 7.296], [0.784, 4.49, 5.186], [4.572, 6.195, 1.488], [2.77, 4.912, 6.747], [1.702, 2.765, 0.333], [1.813, 5.324, 5.783], [3.946, 0.477, 7.124], [3.018, 2.509, 1.081], [1.403, 3.011, 7.781], [0.08, 4.481, 0.232], [0.974, 3.853, 1.021], [0.074, 5.094, 2.865], [6.085, 6.551, 8.661], [3.117, 5.855, 7.96], [5.661, 8.631, 3.001], [3.971, 1.661, 7.811], [7.604, 8.89, 1.214], [4.714, 3.061, 5.895], [1.264, 3.179, 4.391], [2.287, 5.632, 1.742], [5.054, 4.499, 5.548], [0.063, 3.798, 7.928], [6.561, 6.143, 4.067], [2.665, 3.561, 7.175], [7.462, 5.245, 6.236], [4.594, 0.622, 1.047], [4.206, 1.879, 0.337], [4.97, 0.829, 2.367], [1.294, 4.451, 2.278], [2.196, 3.647, 3.262], [7.786, 6.435, 7.144], [3.64, 6.812, 5.718], [1.62, 6.75, 1.026], [5.047, 4.691, 1.56], [1.047, 7.971, 3.189], [1.566, 2.056, 5.209], [7.658, 5.616, 4.824], [4.61, 8.35, 0.261], [4.579, 7.729, 3.516], [2.074, 6.74, 5.441], [8.114, 5.46, 0.661], [6.858, 8.829, 7.111], [2.069, 0.71, 4.96], [0.857, 7.698, 1.702], [4.062, 6.891, 7.243], [5.275, 3.936, 2.895], [7.194, 6.651, 2.746], [4.067, 6.751, 2.765], [8.023, 5.634, 2.056], [8.817, 8.233, 0.873], [7.372, 6.116, 8.593], [5.441, 7.221, 0.818], [3.743, 5.253, 5.433], [8.893, 5.284, 4.26], [1.236, 7.576, 6.247], [4.088, 8.238, 7.931], [2.065, 0.207, 3.502], [4.404, 7.905, 4.969], [3.023, 2.601, 2.499], [6.613, 7.433, 6.687]], "H": [[7.983, 7.245, 3.19], [1.885, 0.601, 1.33], [7.06, 0.081, 0.267], [0.766, 5.979, 7.914], [4.223, 4.123, 0.984], [1.143, 8.603, 8.4], [5.914, 4.369, 7.505], [1.098, 1.865, 0.503], [0.139, 8.279, 3.693], [6.445, 0.751, 4.712], [3.047, 8.824, 3.208], [5.892, 4.572, 0.875], [7.656, 8.875, 3.862]], "N": [[0.205, 1.723, 2.479], [8.19, 2.681, 6.245], [7.511, 2.848, 3.889], [0.178, 8.234, 8.44], [6.883, 2.4, 1.547], [4.56, 1.859, 4.834], [0.398, 0.697, 6.649], [6.569, 2.184, 8.093]]}}, "run_times": ["melt and quenches on learned NEPs in LAMMPS, and an anneal on PET-MAD-S 1.6, 6 runs (107 to 112 atoms): 5,753 to 8,659 s each on 4 vCPUs (AMD EPYC).", "r²SCAN+rVV10 relaxation in VASP, 5 runs (107 to 112 atoms): 379 to 882 s each on 16 vCPUs (AMD EPYC).", "r²SCAN response to a field in VASP, with no result, 2 runs: 38 to 42 s each on 16 vCPUs (AMD EPYC, Intel Xeon).", "r²SCAN+rVV10 elastic constants in VASP, 5 runs (107 to 112 atoms): 420 to 1,364 s each on 16 vCPUs (AMD EPYC, Intel Xeon).", "HSE06 levels in VASP, 3 runs (107 to 108 atoms): 66 to 112 s each on 16 vCPUs (AMD EPYC).", "r²SCAN optical spectrum in VASP, 3 runs (107 to 108 atoms): 232 to 399 s each on 16 vCPUs (AMD EPYC).", "r²SCAN response to a field in VASP (107 atoms): 1,896 s on 16 vCPUs (AMD EPYC).", "r²SCAN+rVV10 force constants in VASP (107 atoms): 573 s on 16 vCPUs (AMD EPYC)."]}